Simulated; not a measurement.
{"formula": "Na2B4O7", "space_group": "P-1", "property": "pair of antisites", "of": {"defect": "B and Na on each other's sites", "ends_as": "another defect, in which an exchanged atom lies far from the site that it was given", "charge": 0}, "method": {"name": "r²SCAN supercell, relaxed in a fixed cell", "program": "dft", "known_error": "It wasn't checked against measurement; in our tests larger cells changed it by up to 0.52 eV, and may change it by more where the two atoms aren't neighbours or leave their sites."}, "notes": ["Two nearby atoms of unlike elements, from among B and Na, were exchanged in a supercell of 156 atoms that repeats every 10.1 Å, and all atoms were relaxed in the fixed cell.", "Only the neutral defect was calculated, though in a crystal with a gap a charged one may cost less.", "An element's sites are numbered in the order in which the structure lists them.", "The remaining notes are on the crystal's structure and ground state.", "The gap in r²SCAN is typically 20 to 30% too narrow, by our tests."], "caution": "Some of these results are doubtful; see the notes after them.", "values": {"energy_to_exchange_two_nearby_atoms_eV": 3.15}, "structure": {"cell": {"a": 6.704, "b": 9.591, "c": 13.264, "alpha": 104.31, "beta": 91.76, "gamma": 106.2}, "sites": [["Na", "2i", 0.0397, 0.3523, 0.3849], ["Na", "2i", 0.073, 0.3222, 0.876], ["Na", "2i", 0.1728, 0.8981, 0.5289], ["Na", "2i", 0.2117, 0.908, 0.0244], ["Na", "2i", 0.3663, 0.5959, 0.1985], ["Na", "2i", 0.4317, 0.6043, 0.7022], ["B", "2i", 0.0445, 0.6193, 0.3302], ["B", "2i", 0.0794, 0.6251, 0.8293], ["B", "2i", 0.1949, 0.2508, 0.0768], ["B", "2i", 0.2008, 0.8988, 0.3024], ["B", "2i", 0.2031, 0.0982, 0.2187], ["B", "2i", 0.2624, 0.2804, 0.5974], ["B", "2i", 0.2627, 0.8994, 0.7995], ["B", "2i", 0.2678, 0.1064, 0.7223], ["B", "2i", 0.3208, 0.1691, 0.4116], ["B", "2i", 0.3699, 0.1627, 0.9144], ["B", "2i", 0.3774, 0.6798, 0.4549], ["B", "2i", 0.4198, 0.6505, 0.9263], ["O", "2i", 0.0272, 0.3179, 0.0854], ["O", "2i", 0.0624, 0.4843, 0.2572], ["O", "2i", 0.1523, 0.7472, 0.2842], ["O", "2i", 0.158, 0.1254, 0.1278], ["O", "2i", 0.1634, 0.6396, 0.4343], ["O", "2i", 0.1664, 0.3866, 0.6541], ["O", "2i", 0.1734, 0.946, 0.2129], ["O", "2i", 0.1951, 0.2322, 0.4853], ["O", "2i", 0.195, 0.1862, 0.966], ["O", "2i", 0.2089, 0.7479, 0.7814], ["O", "2i", 0.2137, 0.9522, 0.7153], ["O", "2i", 0.2197, 0.139, 0.6332], ["O", "2i", 0.2328, 0.5613, 0.8707], ["O", "2i", 0.2746, 0.0024, 0.3954], ["O", "2i", 0.2762, 0.2044, 0.3113], ["O", "2i", 0.3602, 0.2084, 0.8139], ["O", "2i", 0.3664, 0.0008, 0.8898], ["O", "2i", 0.4037, 0.361, 0.1213], ["O", "2i", 0.4286, 0.7443, 0.0242], ["O", "2i", 0.454, 0.7617, 0.5557], ["O", "2i", 0.4952, 0.3575, 0.619]], "relaxed_in": "r²SCAN", "starting_structure": "a measured one from the Crystallography Open Database"}, "ground_state": {"method": "r²SCAN", "program": "dft", "energy_above_hull_meV_per_atom": 0, "magnetic_order": "none"}, "notes_on_the_results": {"notes": ["The cheapest pair that stays exchanged is B12–Na6 (2.90 Å), whose exchange takes 3.15 eV.", "The exchanged Na ends 0.9 Å and the exchanged B ends 1.5 Å from the site that it was given, so the energy is that of what the swap turns into, and not of a plain pair of antisites. The distances that shorten by 0.4 Å or more, to under 3.6 Å, are 1 B–O from 2.46 to 1.30 Å, 1 B–O from 2.70 to 1.40 Å, 1 Na–Na from 4.09 to 3.17 Å, 1 B–O from 2.26 to 1.47 Å, 1 Na–O from 4.33 to 2.29 Å, 2 Na–O from 2.79 to 2.32 Å and 36 more, which may include new bonds. In all, 2 Na, 1 B and 3 O move by 0.6 to 1.7 Å.", "The crystal's gap in r²SCAN is 5.60 eV, and the swap leaves 4.0 electrons in it, about 0.6 eV above the valence band. Further filled levels lie up to about 0.3 eV above the valence band.", "A learned potential (PET-OMat) gave DFT its first guesses. It also pushed the atoms around this pair to look for other minima, and the lowest that it reached in that way led DFT to the form that counts. Also relaxed: B12–Na6 (2.90 Å) from its first guess, 0.18 eV higher; B11–Na1 (3.21 Å), 0.60 eV higher; B12–Na5 (3.24 Å), 0.76 eV higher; B5–Na6 (3.11 Å) from its first guess, 0.83 eV higher; B1–Na6 (3.26 Å), 0.85 eV higher; B4–Na2 (2.92 Å), 0.85 eV higher; B8–Na5 (3.12 Å) from a pushed guess, 0.91 eV higher; B8–Na5 (3.12 Å) from its first guess, 0.96 eV higher; B9–Na6 (3.09 Å), 0.98 eV higher; B10–Na2 (2.93 Å), 1.09 eV higher; B9–Na1 (2.98 Å), 1.13 eV higher; B5–Na4 (2.78 Å), 1.14 eV higher; and 9 more. B1–Na2 (3.05 Å) and B1–Na5 (2.84 Å) don't count, since on relaxing one of the two atoms goes back to its own site. B12–Na4 (4.14 Å), which is much dearer, fails a check, so its own energy is unsure. Of the 81 atoms over 5.0 Å away, it moves 1 by more than the 0.5 Å that is allowed. The largest such move is O's 0.59 Å, so the supercell may be too small for it, or the crystal unstable. Further pairs were relaxed only with that potential, which puts B6–Na6 (2.95 Å), B11–Na5 (3.29 Å), B5–Na1 (3.31 Å) and 79 more higher, though it can misrank them, but can't rule out B1–Na1 (2.82 Å), B8–Na2 (3.12 Å) and B8–Na3 (2.76 Å).", "The remaining notes are on the crystal's structure and ground state.", "Another structure of this formula, a measured one (COD 1570775) in space group P-1 too but with its atoms arranged differently, lies 7 meV per atom above the crystal."]}, "run_times": {"this_property": ["Choice of a supercell, 2 runs: 1 to 2 s each on 16 vCPUs.", "The learned potential PET-OMat, relaxations of a supercell with an antisite pair, 2 runs (156 atoms): 12 min (8 defect positions) and 32 min (98 defect positions) on 16 vCPUs (AMD EPYC).", "r²SCAN relaxation in a fixed cell, 27 runs (156 atoms, 4 k-points): from 30 s (7 steps) to 3.0 min (25 steps) on 16 vCPUs, summing to 32 min.", "r²SCAN single point, 54 runs: from 12 s (78 atoms, 8 k-points) to 2.2 min (156 atoms, 4 k-points, spin-polarised) on 16 vCPUs, summing to 36 min.", "Together these used 30 vCPU-hours.", "Its runs, timed or not, include those on the perfect crystal."]}}